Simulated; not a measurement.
{"formula": "YAu3Ga", "space_group": "Pnma", "property": "plasma frequency and Fermi velocity", "method": {"name": "r²SCAN", "program": "The DFT code and BoltzTraP2 26.3.1", "known_error": "In our tests on 28 metals, its plasma frequencies missed the measured ones by 13% in the median and were mostly too high, most of all in the magnets Fe and FeSn, at 1.7 and 2.6 times the measured."}, "notes": ["BoltzTraP2 interpolated the bands from 4410 irreducible k-points. The sums over the Fermi surface are at 300 K, without spin–orbit coupling. The plasma frequency is Drude's, unscreened. All electrons are taken to have one mean free path λ, which isn't calculated. Correlations that make electrons heavier are left out."], "values": {"plasma_frequency_eV": 4.2, "rms_fermi_velocity_1e5_m_per_s": 5.89, "resistivity_times_mean_free_path_1e-16_ohm_m2": 17.5, "lowest_plasma_frequency_eV": 3.82, "highest_plasma_frequency_eV": 4.55, "resistivity_times_mean_free_path_along_best_axis_1e-16_ohm_m2": 14.8, "resistivity_times_mean_free_path_along_worst_axis_1e-16_ohm_m2": 21.0}, "structure": {"cell": {"a": 8.983, "b": 4.74, "c": 9.144}, "sites": [["Y", "4c", 0.2362, 0.25, 0.0022], ["Au", "4c", 0.0734, 0.25, 0.3962], ["Au", "4c", 0.392, 0.25, 0.3447], ["Au", "4c", 0.3957, 0.25, 0.6569], ["Ga", "4c", 0.1114, 0.25, 0.6727]], "relaxed_in": "r²SCAN", "starting_structure": "a calculated one from the Alexandria database"}, "ground_state": {"method": "r²SCAN", "program": "dft", "energy_above_hull_meV_per_atom": 20, "magnetic_order": "none"}, "notes_on_the_results": {"notes": ["The plasma frequency is 4.55 eV along b, 4.19 along c and 3.82 along a, with a root mean square of 4.20. On their own k-mesh, these sums have 0.38 states per eV and atom at the Fermi level.", "The resistivity times λ is 14.8 × 10⁻¹⁶ Ω m² along b, 17.8 along c and 21.0 along a, with a harmonic mean of 17.5."]}, "run_times": {"this_property": ["r²SCAN single point with band energies, 21 runs (20 atoms, 108 k-points): from 12 s (bands at 46 k-points) to 2.4 min (bands at 560 k-points) on 16 vCPUs, summing to 19 min.", "BoltzTraP2, band interpolation and Boltzmann transport, 5 runs (20 atoms): from 3 s (10 bands, 46 irreducible k-points) to 19 s (11 bands, 1,680 irreducible k-points) on 4 vCPUs (Intel Xeon), summing to 37 s.", "BoltzTraP2, band interpolation and Boltzmann transport (20 atoms, 11 bands, 4,410 irreducible k-points): 73 s on 32 vCPUs (Intel Xeon).", "Together these used 5.8 vCPU-hours."]}}